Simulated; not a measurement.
{"formula": "RbMgBi", "space_group": "P4/nmm", "property": "refractive index and optical absorption", "method": {"name": "r²SCAN+rVV10 by independent particles, moved to HSE06's gap, without excitons, local fields, phonons or spin–orbit coupling", "program": "dft", "known_error": "In our test on PbTe, whose gap spin–orbit coupling nearly closes, this method falsely made it a solar cell of 28% efficiency."}, "notes": ["If p, d or f levels of Bi form a band edge, spin–orbit coupling mixes them, which can shrink the spread between polarisations.", "The onsets share the error of HSE06's gap. In our tests on 56 compounds of Tl, Pb or Bi, HSE06 without spin–orbit coupling missed the measured gap by 0.5 eV on average, and was usually too wide.", "The remaining notes are on the crystal's structure and ground state.", "The ground state's two gaps alone don't show whether spin–orbit coupling has inverted the bands.", "Without spin–orbit coupling, the gap in r²SCAN+rVV10 of a compound of Pb, Bi or Po can be far wider than the real one, as it is in PbTe and Bi₂Te₃.", "With spin–orbit coupling a gap in r²SCAN+rVV10 is usually too narrow, unless the bands are inverted, so it needn't be nearer the real one than the gap without."], "caution": "Some of these results are doubtful; see the notes after them.", "values": {"refractive_index_at_long_wavelengths": 2.95, "electronic_permittivity": 8.68, "refractive_index_at_589_nm": 3.55, "refractive_index_at_589_nm_by_polarisation": {"across c": 3.59, "along c": 3.47}, "birefringence_at_long_wavelengths": 0.143, "birefringence_at_589_nm": 0.123, "abbe_number": null, "onset_of_direct_absorption_at_1_per_μm_eV": 1.08, "onset_above_band_gap_eV": 0.14, "onset_of_direct_absorption_at_10_per_μm_eV": 2.26, "direct_absorption_at_589_nm_per_μm": 7.5, "efficiency_of_an_ideal_solar_cell_0.5_μm_thick_by_direct_absorption_percent": 26.0}, "structure": {"origin_choice": 2, "cell": {"a": 4.945, "c": 8.63}, "sites": [["Rb", "2c", 0.25, 0.25, 0.352], ["Mg", "2a", 0.75, 0.25, 0], ["Bi", "2c", 0.25, 0.25, 0.8043]], "relaxed_in": "r²SCAN+rVV10", "starting_structure": "a calculated one, made by putting other elements into a structure from the Materials Project or the Crystallography Open Database and relaxing it with the learned potential PET-OMat"}, "ground_state": {"method": "r²SCAN+rVV10", "program": "dft", "energy_above_hull_meV_per_atom": 0, "magnetic_order": "none"}, "notes_on_the_results": {"notes": ["Spin–orbit coupling takes much of HSE06's gap, so this spectrum, which lacks it, may be far from the real one.", "Every transition is moved up by 0.09 eV, which makes the least direct gap 1.00 eV, as in HSE06. The band gap in HSE06 is 0.95 eV, and without phonons nothing is absorbed between the two.", "The transition across r²SCAN+rVV10's least direct gap, at Γ, is allowed: its Kane energy 2|p|²/m is 6.39 eV, as a mean over polarisations (9.6 across c and 0.00 along c). That is summed over the 2 transitions within about 0.03 eV of the lowest.", "Some polarisation reaches 1 per μm at 1.04 eV, and at 1.54 eV all of them do, a spread of 0.49 eV. By axis, it is first reached at 1.04 eV across c and 1.54 eV along c.", "Up to 8 eV, the mean ε₂, smoothed by 0.1 eV, has a peak of 18 at 3.4 eV.", "Light of 589 nm lies above the direct gap, so the index there is the real part of a complex one, which we haven't tested and which can change fast with the wavelength. The mean index rises by 0.4291 from 656 to 486 nm, for an Abbe number of 6.0, which doesn't count, since the crystal absorbs at or near those wavelengths.", "Sunlight (AM1.5G) offers 51.2 mA/cm² above the band gap of 0.95 eV, of which a film 500 nm thick on a mirror, with no reflection at its front, absorbs 43.2 by direct transitions. With only the radiative loss of a perfect absorber with that gap, a film's efficiency would be 26.0%.", "Spin–orbit coupling, which is left out, narrows the least direct gap by 0.61 eV, and may move the onsets by as much. The absorption at 589 nm could then be much stronger. A solar cell's efficiency could be far from this one.", "Spin–orbit coupling may invert these bands, which would make this spectrum's edge false."]}, "run_times": {"this_property": ["HSE06 single point (6 atoms, 64 k-points): 10 s on 16 vCPUs (Intel Xeon).", "r²SCAN+rVV10 single point with independent-particle optics (6 atoms, 150 k-points, 75-point k-mesh for the optics, 71 bands, k·p interpolation between the k-points): 39 s on 4 vCPUs (Intel Xeon).", "r²SCAN+rVV10 single point with independent-particle optics (6 atoms, 150 k-points, 1 k-point for the optics, 11 empty bands): 28 s on 4 vCPUs (Intel Xeon).", "Together these used 7.1 vCPU-minutes."]}}